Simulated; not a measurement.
{"formula": "GeSb2Se4", "space_group": "R-3m", "property": "point defect", "of": {"defect": "Se vacancy", "site": ["Se", "6c", 0, 0, 0.1302]}, "method": {"name": "HSE06 supercell at one k-point, with the atoms held where r²SCAN+rVV10 left them after a search in PBEsol, and corrected for its size", "program": "VASP 6.6.1, with our DFT code for the band gap and the permittivities, and pydefect 0.10.1 for the correction", "known_error": "Seven anion vacancies' levels were 0.5 eV from measured ones on average."}, "notes": ["A shallow level's depth isn't the hybrid's own, since the model takes its mass and permittivity from the study in r²SCAN."], "caution": "Some of these results are doubtful; see the notes after them.", "structure": {"cell": {"a": 4.009, "c": 38.682}, "sites": [["Ge", "3a", 0, 0, 0], ["Sb", "6c", 0, 0, 0.4236], ["Se", "6c", 0, 0, 0.1302], ["Se", "6c", 0, 0, 0.2923]], "relaxed_in": "r²SCAN+rVV10", "starting_structure": "a calculated one from the Open Quantum Materials Database"}, "values": {"host_band_gap_eV": 0.41, "stable_charges": [2, 1, 0], "further_charges_may_be_stable": true, "transition_levels": [{"charges": "+2/+1", "above_valence_band_eV": 0.41, "below_conduction_band_eV": 0.0, "kind": "shallow donor"}, {"charges": "+1/0", "above_valence_band_eV": 0.41, "below_conduction_band_eV": 0.0, "kind": "shallow donor"}]}, "ground_state": {"method": "r²SCAN+rVV10", "program": "our DFT code", "energy_above_hull_meV_per_atom": 30, "magnetic_order": "none"}, "notes_on_the_results": {"notes": ["Charges from +2 to 0 were calculated, in a supercell of 49 atoms whose images lie 10.6 Å apart. There, at one mean-value k-point, away from Γ, VASP relaxed eight defect structures with PBEsol, and then, with r²SCAN+rVV10, the best at each charge that the defect held. A relaxation stops, often at its first step in the second functional, once it is predicted to gain under 4 meV more in the first or 8 meV in the second, and that gain is counted. One that runs out of steps may have up to 50 meV left. The size correction (after Kumagai and Oba) uses a static permittivity taken as 23 to over 200 by axis. In our DFT code's perturbation theory with r²SCAN a polar vibration is imaginary, at 23i cm⁻¹, perhaps only for want of k-points, and that vibration is taken as real and very soft. That functional gives this crystal a direct gap of only 0.29 eV, so the permittivity is a rough one, from a coarse k-mesh that avoids the points of high symmetry. Of two sites it is on the one that is lowest at a charge of +2, by 0.19 eV in PBEsol. Its other charges were started only there, and on another site its levels may differ.", "VASP then ran HSE06 on three of the defect's structures and on the perfect cell, with the atoms held. Those are the states that were stable in r²SCAN or might become so, and the hybrid hasn't tested any other charge. The valence-band top is the perfect cell's highest level, moved by r²SCAN's step from its k-point to the true top, and the gap of 0.4 eV is HSE06's by our DFT code. These values leave out spin–orbit coupling, which narrows the ground state's gap by 0.08 eV.", "As the Fermi level rises through the gap, the defect's charge goes from +2 to +1, then 0. (+2/+1) is shallow: no deeper state of its electron was found, and a hydrogen-like model with a calculated band mass of 0.19 free-electron masses binds it by under 0.01 eV. (+1/0) is shallow: no deeper state of its electron was found, and a hydrogen-like model with a calculated band mass of 0.19 free-electron masses binds it by under 0.01 eV. No negative state was found to be stable in the gap.", "Counting from the valence-band top, the study from r²SCAN+rVV10's energies, in the same gap, has (+2/0) at 0.25 eV.", "At a charge of +2, its 3 nearest Sb (at first 2.78 Å away) move about 0.05 Å outwards.", "No run was made at a negative charge, since the search stops where PBEsol shows no level of the defect's own for more electrons, so such a state isn't ruled out.", "The remaining notes are on the crystal's structure and ground state.", "In r²SCAN+rVV10, a gap as narrow as this crystal's is often half the real one, or less."]}, "run_times": {"this_property": ["Our DFT code, r²SCAN single point, 2 runs (7 atoms): 5 s (64 k-points) and 7 s (256 k-points) on 4 vCPUs (AMD EPYC).", "Our DFT code, r²SCAN single point with band energies, 3 runs (7 atoms, 128 k-points): from 5 s (bands at 3 k-points) to 12 s (bands at 89 k-points) on 4 vCPUs, summing to 23 s.", "Our DFT code, HSE06 single point with band energies, 2 runs (7 atoms, 100 k-points): 28 min (bands at 3 k-points) and 29 min (bands at 5 k-points) on 16 vCPUs (AMD EPYC).", "Our DFT code, r²SCAN single point with band energies (7 atoms, 98 k-points, bands at 4 k-points): 7 s on 4 vCPUs (AMD EPYC).", "Our DFT code, r²SCAN DFPT permittivity and Born charges with their ground state (7 atoms, 64 k-points): 9.3 min on 4 vCPUs (AMD EPYC).", "Our DFT code, r²SCAN DFPT Γ-point phonons with their ground state (7 atoms, 64 k-points): 5.1 min on 16 vCPUs (AMD EPYC).", "pydefect, finite-size charge corrections, 9 runs: 2 to 3 s each on 4 vCPUs, summing to 23 s.", "Its runs, timed or not, include those on the perfect crystal, and the semilocal search for the defect's structures."]}}